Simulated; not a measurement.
{"formula": "Sr2O(CN2)", "space_group": "R-3m", "property": "point defect", "of": {"defect": "La on Sr's site"}, "method": {"name": "r²SCAN supercell at one k-point, searched from several starting structures in PBEsol, corrected for its size, and set against HSE06's band edges", "program": "VASP 6.6.1, with our DFT code for the band edges and the permittivity, and pydefect 0.10.1 for the correction"}, "notes": ["Charges from +1 to −3 were calculated, in a supercell of 48 atoms whose images lie 9.9 Å apart. There, at one mean-value k-point, away from Γ, VASP relaxed 21 defect structures with PBEsol, and then, with r²SCAN, the best at each charge that the defect held. A relaxation stops, often at its first step in the second functional, once it is predicted to gain under 4 meV more in the first or 8 meV in the second, and that gain is counted. One that runs out of steps may have up to 50 meV left. The size correction (after Kumagai and Oba) uses a static permittivity of 10.6 to 11.8 by axis.", "Where La has a partly filled d or f shell, its levels are less sure, since r²SCAN misplaces such a shell.", "The remaining notes are on the crystal's structure and ground state.", "The gap in r²SCAN is typically 20 to 30% too narrow, by our tests."], "caution": "Some of these results are doubtful; see the notes after them.", "values": {"host_band_gap_eV": 4.91, "stable_charges": [1, 0], "further_charges_may_be_stable": true, "transition_levels": [{"charges": "+1/0", "above_valence_band_eV": null, "below_conduction_band_eV": null}], "formation_energy_with_fermi_level_at_valence_band_top_eV": {"+1": -2.79, "0": null}, "formation_energy_with_fermi_level_in_mid_gap_eV": -0.33, "growth_for_these_energies": {"favours_the_defect": "most", "chemical_potentials_from_elements_at_0_K_eV": {"La": -1.52, "Sr": -0.83}, "in_equilibrium_with": ["the phases into which the crystal would decompose, in its place", "elemental C", "solid SrO from the Materials Project", "solid SrCN₂ from the Materials Project", "solid La₂O₃ from the Materials Project", "solid La₆ON₅ from Alexandria"]}, "unpaired_electrons": {"+1": 0, "0": 1}}, "structure": {"cell": {"a": 3.806, "c": 24.217}, "sites": [["Sr", "6c", 0, 0, 0.2268], ["C", "3a", 0, 0, 0], ["O", "3b", 0, 0, 0.5], ["N", "6c", 0, 0, 0.0507]], "relaxed_in": "r²SCAN", "starting_structure": "a calculated one, made by putting other elements into a structure from the Materials Project or the Crystallography Open Database and relaxing it with the learned potential PET-OMat"}, "ground_state": {"method": "r²SCAN", "program": "our DFT code", "energy_above_hull_meV_per_atom": 27, "magnetic_order": "none"}, "notes_on_the_results": {"notes": ["Aligned by the mean electrostatic potential, HSE06's valence-band top lies 0.56 eV below r²SCAN's, and its conduction-band bottom 0.32 eV above r²SCAN's, whose gap is 4.03 eV with the supercell's settings. Unless it is said below, a deep level stays put while those edges move, so its depth changes by that edge's shift.", "At a charge of +1, it has 3 O at 2.45 Å and 3 N at 2.57 Å, where Sr had 3 N at 2.58 Å and 3 O at 2.64 Å. At a charge of −1, with two unpaired electrons and 51% of the atoms' spin on one La, it has 3 O at 2.59 to 2.71 Å and 3 N at 2.59 to 2.63 Å, where Sr had 3 N at 2.58 Å and 3 O at 2.64 Å. At a charge of −2, with three unpaired electrons and 52% of the atoms' spin on one La, it has 3 N at 2.64 to 2.68 Å and 3 O at 2.76 to 2.78 Å, where Sr had 3 N at 2.58 Å and 3 O at 2.64 Å. At a charge of 0 the defect has the localised electron. 64% of its orbital is on one La, with 12% in all on two Sr nearby. The La's 3 bonds to O, of 2.45 Å, lengthen by 0.10 Å, and its 3 bonds to N, of 2.57 Å, lengthen by 0.05 Å.", "These energies put the crystal 27 meV per atom above its competing phases of other formulas, which is within the functional's error, so it is taken as level with them, which narrows the chemical potentials' range or fixes them.", "The following capture's numbers are only for information, and aren't settled, since the energy of one of its two charges isn't. At a charge of 0 the defect can capture a hole from the valence-band top, which frees 4.06 eV. The atoms then move, by 2.3 amu^½ Å in mass-weighted distance, and give 1.00 eV to phonons, so the emission peaks at 3.06 eV. Of that relaxation, 0.42 eV is the correction for the cell's size, mostly for the ions' polarisation beyond it. The motion and its forces are only those within the cell. By the forces that set off that motion, the phonons' mean energy is 49 meV, and so the Huang–Rhys factor is 21. That makes the band 0.52 eV wide at half its height in the cold, and 0.61 eV at 300 K. The two states' parabolas cross 2.3 eV up, which is the classical barrier to capture without light. Any error in HSE06's gap passes into these energies.", "At a charge of 0 the electron settles on La, whose empty 4f levels r²SCAN puts too low, so that charge's energy and levels aren't settled. At a charge of −1 the electron settles on La, whose empty 4f levels r²SCAN puts too low, so that charge's energy and levels aren't settled. At a charge of −2 the electron settles on La, whose empty 4f levels r²SCAN puts too low, so that charge's energy and levels aren't settled. Whether a charge more negative than 0 is stable isn't known, since that turns on an energy that this method can't give.", "These numbers aren't settled, and are only for information. With the Fermi level at the valence-band top, the formation energy came out at 1.27 eV at a charge of 0, 6.11 eV at −1, 11.00 eV at −2 and 16.44 eV at −3. A localised carrier's energy is from an orbital of the distorted cell without it, and moves with its band edge from r²SCAN to HSE06. Counted from the valence-band top, the runs put the level (+1/0) at 4.06 eV, the level (0/−1) at 4.84 eV and the level (−1/−2) at 4.89 eV.", "N₂ and O₂ are taken as no richer than at 1000 K and 1 bar, and all else is at 0 K. With the Fermi level less than 2.79 eV above the valence-band top its energy is below zero, so it would form until it had pushed the Fermi level back.", "Each charge's spin was chosen at a k-point that splits degenerate levels, and in PBEsol unless another came close there, so a higher one may be the true one. This La has its usual valence at a charge of +1, so at −2 the last electrons may be trapped on the host's atoms beside it. Only the nearest neighbours are listed, so longer bonds may be left out. HSE06 often makes so wide a gap too narrow, by a few tenths of an eV or, in the widest, by over 2 eV, so levels may lie further from one edge or both than is given, and one just inside the true gap may be missed. The edges' error also passes into the formation energies of charged states, and of those with a shallow or localised carrier."], "on_the_method": {"known_error": "Twenty donors' levels were 0.15 eV from measured ones on average, but the seven deeper than 0.1 eV were 0.4 off and the worst 1.4; formation energies were 0.5 eV off for Schottky and Frenkel pairs, nearly all in halides, and a like calculation of neutral oxygen vacancies was 0.8 eV off."}}, "run_times": {"this_property": ["Our DFT code, r²SCAN single point (6 atoms, 100 k-points): 4 s on 4 vCPUs (AMD EPYC).", "Our DFT code, HSE06 single point with band energies (6 atoms, 50 k-points, bands at 2 k-points): 16 s on 16 vCPUs (AMD EPYC).", "Our DFT code, r²SCAN single point with band energies (6 atoms, 256 k-points, bands at 4 k-points): 6 s on 4 vCPUs (AMD EPYC).", "Our DFT code, r²SCAN DFPT Γ-point phonons, permittivity and Born charges with their ground state (6 atoms, 100 k-points, further k-points of its own for the field's response): 22 s on 4 vCPUs (AMD EPYC).", "pydefect, finite-size charge corrections, 29 runs: 2 to 4 s each on 4 vCPUs, summing to 72 s.", "Its runs, timed or not, include those on the perfect crystal, and any on an element, but not those behind its hull of competing phases."]}}